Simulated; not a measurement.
{"property": "capture of carriers at a defect's level", "host": "α-Al₂O₃", "formula": "Al2O3", "space_group": "R-3c", "defect": "F on a site of O next to an interstitial H", "symbol": "F_O–H_i", "level": "(+1/0)", "series": ["Capture at the levels of F_O–H_i in α-Al₂O₃", "Capture at the (+1/0) level of F_O in α-Al₂O₃, alone and with a neighbouring defect", "Capture at the (+1/0) level of H_i in α-Al₂O₃, alone and with a neighbouring defect"], "method": "Every value is calculated by DFT, and not measured, in our plane-wave PAW DFT code. Each is under its method's name: the screened hybrid HSE06; DD-r²SCAN, which is r²SCAN with a share of 1/ε∞ = 0.322 of unscreened exact exchange; the middle-range hybrid HISS; or plain r²SCAN, whose gap is too narrow. The cell has 190 sites, on r²SCAN's lattice, with one mean-value k-point and smooth cutoffs centred on 510 eV (HSE06 and HISS) and 570 eV (DD-r²SCAN and r²SCAN). Each charge's start came from a search of many sites, shapes and spins in r²SCAN and HSE06, on an earlier build. HSE06 relaxed those starts. To find two states that a downhill path joins, one charge's structure is then given the other charge and relaxed. Each method relaxed both states at those spins, and followed each along the line through the minima, with closed shells kept unpolarised. Lower electronic states were searched for at both minima's structures, and not at the other points. The points take a looser SCF tolerance than the default, which moved a test's energy by under 0.2 meV. Where the carrier leaves its orbital on the defect, the difference of the two curves is extended as a straight line. Levels have Kumagai and Oba's correction (Phys. Rev. B 89, 195205), and count from that method's own band edges. The ions beyond the cell are added, as a second vibration that a point charge displaces, to the relaxation energies, Huang–Rhys factors, light, barriers and cross-sections. Cross-sections follow Alkauskas, Yan and Van de Walle (Phys. Rev. B 90, 075202), on each method's anharmonic curves. All take HSE06's electron–phonon coupling with the bands within 26 meV of the edge, uncorrected for the cell's charge, and a point charge's Sommerfeld factor at HSE06's harmonic mean mass. That analysis is by our own code. There is no spin–orbit coupling, dispersion term, vibrational entropy or narrowing of the gap by vibrations.", "lab_check": {"result": "This kind missed most of the marks that were set before it was compared with measurements. Only its levels passed. The figures are HSE06's, mostly for Si, Ge and GaN, and no gate oxide or silicon nitride was checked.", "levels": "Passed in HSE06 and DD-r²SCAN, and missed in the other two. 55 of 57 were found, and missed by 0.13 eV on average (10% of the gap), and by up to 0.67. DD-r²SCAN's missed by 0.13, HISS's by 0.18 and r²SCAN's by 0.28. Differences within a host missed by 0.14 eV, which is 90% of their mean size, though those over 0.2 eV had the right sign in 93% of pairs. The only three in oxides (Ga₂O₃ and ZnO) were all about 0.4 eV too shallow (34 to 71% of their depth). HSE06's gaps of GaN and AlN are 8% too narrow, and the other hybrids' 5 to 16% too wide. Oxides' gaps may be further off.", "relaxation_energies": "Missed. 20 were too large by 0.17 eV on average (53% of the measured mean), as an offset and not a factor, and the other hybrids' were larger still. In GaN about 0.07 eV of that comes from how the measured ones are defined. Changes within a host were good to 28%, and those over 0.1 eV had the right sign in 96% of pairs. Ten phonon energies were 37% too low, largely as they leave out the ions beyond the cell.", "light": "Missed. All 16 energies were too low, by 0.45 eV on average (17%; DD-r²SCAN's missed by 12% and HISS's by 11%) and by up to 1.3 in ZnO, though changes over 0.2 eV within a host all had the right sign. Ten widths in GaN were within 11% on average, but their order was unreliable.", "cross_sections": "Missed badly. 30 of 44 got a value. The 16 that release under three times their relaxation energy were off by a median factor of 10, and by up to 10⁵. The other 14 were off by a median factor of about 6,000, and by up to 10¹⁰ or more, nearly all too low, as were all 7 at attractive centres.", "barriers": "Missed. The cross-sections' own had a value for only 11, which missed by 0.02 eV on average, or as much as their size. Of the 16 classical barriers on the curves, 8 were under 0.1 eV, and the rest were 0.12 to 2.3 eV. So a high barrier or a small cross-section here doesn't show that the real capture is slow."}, "known_error": "A random sample, of 69 levels of 25 defects, was repeated in HSE06 in a cell about twice as large, at one k-point. In gaps over 2 eV the levels moved by 0.3% of the gap on average, the relaxation energies by 1.5% of their mean and the barriers by 5% of theirs. In narrower gaps those were 1.3%, 7% and 27%, the last mostly in a few cases. Cross-sections typically moved under twofold, but at worst by over 10⁵ (in Ge). By the later, fuller set of those repeats, about one in nine distances between the minima, and one in seven Huang–Rhys factors, moved by 10% or more. Searching 26 crossings in all coordinates changed their barriers by about 20% of their mean, and lowered 5 by over 0.1 eV. In a small cell, VASP's HSE06 repeated 172 sums of the two relaxation energies to 0.3% of their mean in the wider gaps, and to 0.5% in the narrower. In one more it ended in another electronic state, and was 55% higher. A barrier that rests on an extended curve is rough. Searching 61 defects again, with three times the random moves, found a lower state at 7 of their 183 stable charges (4%).", "definitions": "Q is the mass-weighted distance along the straight line from the higher charge's minimum (x = 0) to the lower's (x = 1). A charge's relaxation energy is its energy at the other's structure above its own minimum. Its phonon energy is from the cell's curvature along Q about that minimum, and its Huang–Rhys factor counts the phonons in its relaxation. A barrier on the curves is the least classical energy at which the two states meet, with the carrier at its band's edge. Tunnelling or a crossing off the line can make a real activation energy far lower, and a repulsive centre's field adds to it. Marcus's is (released − λ)²/4λ, for the mean relaxation energy λ, where the two are within twofold. A capture is inverted if it releases more than the final charge's relaxation energy. Light's energies are vertical ones, between the level and that band's edge. They're given where they lie in the gap and both charges keep the carrier on the defect, and don't show that it glows. A width is at half height, for a Gaussian. It takes one vibration along the line for all those in the cell, and so is narrower than they would give wherever soft and stiff ones both take part. A cross-section is for direct capture by many phonons alone, into one final structure, and is the coefficient over √(3kT/m), with the density-of-states mass. It leaves out capture through excited or hydrogen-like states, other vibrations, Auger capture and light, so a real one can be far larger. The carrier is taken to be in its band, though many oxides trap holes by themselves. A host's atom between the sites, with an empty site beside it, has sometimes just swung aside by about 1 Å, with its bonds whole. A small v is a vacancy.", "notes_with_values_in_HSE06_unless_they_name_another_method": ["Some of these results are doubtful; see the notes after them."], "band_gap_eV": {"HSE06": 8.11, "DD-r²SCAN": 10.15, "HISS": 9.45, "r²SCAN": 7.15}, "level_above_valence_band_eV": {"HSE06": 3.95, "DD-r²SCAN": 5.11, "HISS": 4.64, "r²SCAN": 3.24}, "distance_between_the_minima_u½Å": {"HSE06": 4.13, "DD-r²SCAN": 4.13, "HISS": 4.15, "r²SCAN": 4.14}, "longest_move_of_an_atom_Å": {"HSE06": 1.21, "DD-r²SCAN": 1.19, "HISS": 1.19, "r²SCAN": 1.2}, "part_of_each_relaxation_energy_from_ions_beyond_the_cell_eV": 0.39, "states": [{"charge": 1, "net_spin_μB": 1, "structure_in_HSE06": "One F lies on a 4-fold site of O, with 4 Al at 1.93 to 2.20 Å, 1 H at 2.01 Å and 1 O at 2.50 Å. One H lies between the sites, with 2 Al at 1.94 to 2.02 Å, 5 O at 1.99 to 2.06 Å and 1 F at 2.01 Å. Those two atoms are 2.01 Å apart.", "relaxation_energy_eV": {"HSE06": 3.02, "DD-r²SCAN": 3.26, "HISS": 3.29, "r²SCAN": 2.91}, "phonon_energy_meV": {"HSE06": 44, "DD-r²SCAN": 44, "HISS": 44, "r²SCAN": 43}, "Huang_Rhys_factor": {"HSE06": 64.0, "DD-r²SCAN": 69.0, "HISS": 69.0, "r²SCAN": 62.0}}, {"charge": 0, "net_spin_μB": 0, "structure_in_HSE06": "One F lies 0.92 Å from a 4-fold site of O, with 3 Al at 1.76 to 2.16 Å, 1 H at 1.86 Å and 1 O at 2.25 Å. One H lies between the sites, with 2 Al at 1.73 to 1.80 Å, 1 F at 1.86 Å and 1 O at 2.04 Å. Those two atoms are 1.86 Å apart.", "relaxation_energy_eV": {"HSE06": 2.68, "DD-r²SCAN": 2.87, "HISS": 2.89, "r²SCAN": 2.62}, "phonon_energy_meV": {"HSE06": 53, "DD-r²SCAN": 52, "HISS": 53, "r²SCAN": 53}, "Huang_Rhys_factor": {"HSE06": 47.0, "DD-r²SCAN": 51.0, "HISS": 51.0, "r²SCAN": 46.0}}], "electron_capture": {"reaction": "F_O–H_i(+1) + e⁻ → F_O–H_i(0)", "centre": "attractive", "energy_released_eV": {"HSE06": 4.16, "DD-r²SCAN": 5.04, "HISS": 4.81, "r²SCAN": 3.91}, "Marcus's_barrier_eV": {"HSE06": 0.15, "DD-r²SCAN": 0.32, "HISS": 0.24, "r²SCAN": 0.12}, "emitted_light_eV": {"HSE06": 1.48, "DD-r²SCAN": 2.17, "HISS": 1.91, "r²SCAN": 1.29}, "its_width_at_0_K_eV": {"HSE06": 0.63, "DD-r²SCAN": 0.66, "HISS": 0.66, "r²SCAN": 0.62}, "absorbed_light_that_frees_the_carrier_eV": {"HSE06": 7.18, "DD-r²SCAN": 8.29, "HISS": 8.09, "r²SCAN": 6.82}, "doubts_on_the_cross_section": "An attractive centre often captures much faster through its hydrogen-like states.", "direct_multiphonon_cross_section_at_300_K_cm²": {"HSE06": 1.8e-17, "DD-r²SCAN": 5e-21, "HISS": 1.6e-19, "r²SCAN": 1.1e-16}, "its_range_among_the_hybrids_in_decades": 3.6, "in_HSE06": {"coupling_eV_per_u½Å": 0.042, "coupling_taken_at": "F_O–H_i(0)", "Sommerfeld_factor_at_300_K": 10.0, "coefficient_at_300_K_cm³_per_s": 3.4e-10, "cross_section_cm²": {"150 K": 1.7e-17, "450 K": 3.2e-17}, "its_activation_energy_near_300_K_eV": 0.02}}, "hole_capture": {"reaction": "F_O–H_i(0) + h⁺ → F_O–H_i(+1)", "centre": "neutral", "energy_released_eV": {"HSE06": 3.95, "DD-r²SCAN": 5.11, "HISS": 4.64, "r²SCAN": 3.24}, "barrier_rests_on_an_extended_curve_in": "r²SCAN", "barrier_on_the_curves_eV": {"r²SCAN": 0.02}, "Marcus's_barrier_eV": {"HSE06": 0.11, "DD-r²SCAN": 0.34, "HISS": 0.19, "r²SCAN": 0.02}, "emitted_light_eV": {"HSE06": 0.93, "DD-r²SCAN": 1.86, "HISS": 1.35, "r²SCAN": 0.33}, "its_width_at_0_K_eV": {"DD-r²SCAN": 0.79, "HISS": 0.79}, "absorbed_light_that_frees_the_carrier_eV": {"HSE06": 6.64, "DD-r²SCAN": 7.98, "HISS": 7.53, "r²SCAN": 5.86}, "direct_multiphonon_cross_section_at_300_K_cm²": {"HSE06": 8e-18, "DD-r²SCAN": 2.4e-21, "HISS": 4.5e-19, "r²SCAN": 1.6e-16}, "its_range_among_the_hybrids_in_decades": 3.5, "in_HSE06": {"coupling_eV_per_u½Å": 0.0026, "coupling_taken_at": "F_O–H_i(+1)", "Sommerfeld_factor_at_300_K": 1.0, "coefficient_at_300_K_cm³_per_s": 6.4e-11, "cross_section_cm²": {"150 K": 8.4e-18, "450 K": 9.8e-18}, "its_activation_energy_near_300_K_eV": 0.01}}, "agreement_between_methods": {"the_level_lies": {"in the gap's lower half": "HSE06, HISS and r²SCAN", "in the gap's upper half": "DD-r²SCAN"}, "the_lower_barrier_on_the_curves_is": {"the hole's": "HSE06, DD-r²SCAN, HISS and r²SCAN"}, "the_electron's_capture_is": {"inverted": "HSE06, DD-r²SCAN, HISS and r²SCAN"}, "the_hole's_capture_is": {"inverted": "HSE06, DD-r²SCAN, HISS and r²SCAN"}, "range_of_λ_among_the_hybrids_as_percent_of_its_mean": 8}, "atoms_in_HSE06": {"orbital_that_takes_the_carrier": "By Löwdin's projections at x = 0.5 and one k-point, which can make like atoms differ, it has 48% on H1 (mostly s), 9% on O1 (mostly p), 9% on Al2 (mostly p), 8% on O3 (mostly p) and 7% on F1 (mostly p), and 1% on the half of the atoms that is furthest from the defect.", "bonds_and_near_distances_that_change_most_Å_from_+1_to_0": ["Al5–H1 2.859 → 1.799", "Al5–F1 2.203 → 2.737", "Al2–H1 1.936 → 1.732", "O7–Al2 1.937 → 2.110", "Al1–F1 1.926 → 1.764", "Al2–F1 2.025 → 2.161"], "columns": "atom | place at x = 0, in Å from the defect's middle | move to x = 1, in Å | moments at x = 0 and 1, in μB | Bader charges likewise", "nearest_atoms": ["F1 | -0.42 0.74 0.54 | 0.27 0.55 0.46 | 0.04 0.00 | -0.95 -0.95", "H1 | 0.42 -0.74 -0.54 | -0.96 0.56 0.47 | 0.42 0.00 | -0.07 -0.75", "Al1 | 0.50 2.11 -0.46 | 0.00 0.02 0.05 | 0.01 0.00 | 2.59 2.60", "Al2 | 0.51 -0.85 1.39 | -0.11 0.06 -0.14 | 0.07 0.00 | 2.59 2.56", "O1 | -0.32 -2.27 0.51 | 0.01 -0.07 -0.04 | 0.08 0.00 | -1.70 -1.73", "O2 | 2.13 -0.65 0.51 | -0.06 0.03 -0.04 | 0.08 0.00 | -1.71 -1.73", "Al3 | 0.43 -0.74 -2.56 | -0.01 -0.01 0.01 | 0.05 0.00 | 2.59 2.59", "O3 | -1.25 -0.82 -1.70 | -0.04 -0.10 -0.12 | 0.06 0.00 | -1.71 -1.73", "O4 | 1.36 -2.14 -1.71 | -0.02 0.02 0.02 | 0.05 0.00 | -1.71 -1.72", "Al4 | -2.03 0.63 1.86 | 0.02 0.04 -0.01 | 0.00 0.00 | 2.59 2.59", "Al5 | -2.05 0.65 -0.94 | 0.09 -0.10 0.02 | 0.01 0.00 | 2.59 2.56", "O6 | -2.63 -0.59 0.47 | -0.06 -0.04 -0.01 | 0.00 0.00 | -1.72 -1.73", "O7 | 1.16 0.50 2.62 | 0.06 -0.01 0.09 | 0.00 0.00 | -1.72 -1.71"]}, "curves_in_HSE06": {"columns": "x | Q in u½Å | the cell's energy in eV above its own minimum, of F_O–H_i(+1) | of F_O–H_i(0). Brackets mark a point that the curve leaves out, as one charge's electrons are changing their state there or before it, and a dash one that wasn't obtained.", "points": ["-0.70 | -2.89 | 2.624 | (6.874)", "-0.54 | -2.21 | 1.428 | 5.306", "-0.37 | -1.52 | 0.630 | 4.031", "-0.20 | -0.82 | 0.168 | 3.063", "0.00 | 0.00 | 0.000 | 2.289", "0.10 | 0.41 | 0.036 | 1.991", "0.20 | 0.83 | 0.139 | 1.720", "0.30 | 1.24 | 0.296 | 1.458", "0.40 | 1.65 | 0.501 | 1.193", "0.50 | 2.06 | 0.748 | 0.922", "0.60 | 2.48 | 1.035 | 0.654", "0.70 | 2.89 | 1.363 | 0.405", "0.80 | 3.30 | 1.735 | 0.197", "0.90 | 3.71 | 2.156 | 0.053", "1.00 | 4.13 | 2.629 | 0.000", "1.17 | 4.81 | 3.524 | 0.174", "1.30 | 5.37 | 4.360 | 0.620", "1.45 | 5.96 | (5.313) | 1.405", "1.60 | 6.59 | – | 2.585"]}, "host_crystal": {"primitive_cell_Å": ["-4.7596 0.0000 0.0000", "2.3798 -4.1219 0.0000", "-2.3798 1.3740 4.3321"], "supercell_matrix": [[-2, -3, -1], [0, 2, -1], [3, 0, -1]], "nearest_image_Å": 12.7, "means_over_directions_in_r²SCAN": {"optical_permittivity": 3.1, "static_permittivity": 10.1, "mean_longitudinal_optical_phonon_meV": 108}, "masses_of_one_band_and_valley_in_HSE06": {"electron": {"density_of_states": 0.38, "harmonic_mean": 0.38}, "hole": {"density_of_states": 2.1, "harmonic_mean": 0.9}}}, "notes_on_the_results": {"notes_with_values_in_HSE06_unless_they_name_another_method": ["F_O–H_i(+1) is never the lowest charge (a negative U), by at least 0.98 eV: +2 and 0 are equal at 4.94 eV from the valence band's edge.", "In HSE06, DD-r²SCAN, HISS and r²SCAN an atom moves by over 0.6 Å, so one straight vibration describes the change only roughly."]}, "run_times": ["HSE06 relaxation and search for lower electronic states in our DFT code, 3 runs (191 atoms): 19 to 26 s each on one H100.", "HSE06 in our DFT code: both charges' relaxations, the points of both curves, and the searches for lower electronic states (191 atoms): 178 s on one H100.", "HSE06 relaxation of the perfect supercell, and band edges in the primitive cell, in our DFT code (190 atoms): 22 s on one H200.", "HSE06 electron–phonon couplings with the band edges in our DFT code (191 atoms): 109 s on one H100.", "DD-r²SCAN in our DFT code: both charges' relaxations, the points of both curves, and the searches for lower electronic states (191 atoms): 252 s on one H100.", "DD-r²SCAN relaxation of the perfect supercell, and band edges in the primitive cell, in our DFT code (190 atoms): 15 s on one H100.", "HISS in our DFT code: both charges' relaxations, the points of both curves, and the searches for lower electronic states (191 atoms): 274 s on one H100.", "HISS relaxation of the perfect supercell, and band edges in the primitive cell, in our DFT code (190 atoms): 28 s on one H200.", "r²SCAN in our DFT code: both charges' relaxations, the points of both curves, and the searches for lower electronic states (191 atoms): 790 s on 32 vCPUs (AMD EPYC 9755).", "r²SCAN relaxation of the perfect supercell, and band edges in the primitive cell, in our DFT code (190 atoms): 20 s on 32 vCPUs (Intel Xeon)."]}